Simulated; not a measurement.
{"formula": "Cs2LiSbCl6", "space_group": "Fm-3m", "property": "Bader charges", "method": {"name": "r²SCAN+rVV10, with Bader's analysis of the density", "program": "our DFT code", "known_error": "In our tests on over 100 crystals, our DFT code's and VASP's mean charges of an element differed by 0.01 e in the median, and by about 0.3 e at most, in perchlorates, where our DFT code's match a calculation with all the electrons."}, "notes": ["A Bader charge is not an oxidation state: in a salt it's usually smaller, and in an alloy it also counts how the atoms share the space.", "Our own script averages the atoms' charges, and gives any maximum of the density on a bond between two like atoms of a non-metal or metalloid to those atoms.", "The values leave out spin–orbit coupling.", "The remaining notes are on the crystal's structure and ground state.", "The gap of a halide in r²SCAN+rVV10 is typically 25 to 35% too narrow, by our tests.", "With spin–orbit coupling a gap in r²SCAN+rVV10 is usually too narrow, so it needn't be nearer the real one than the gap without."], "values": {"mean_charges_e": {"Cs": 0.88, "Li": 0.92, "Sb": 1.71, "Cl": -0.73}, "mean_basin_volumes_Å3": {"Cs": 36.5, "Li": 3.7, "Sb": 17.8, "Cl": 31.3}}, "structure": {"cell": {"a": 10.413}, "sites": [["Cs", "8c", 0.25, 0.25, 0.25], ["Li", "4a", 0, 0, 0], ["Sb", "4b", 0.5, 0.5, 0.5], ["Cl", "24e", 0.246, 0, 0]], "relaxed_in": "r²SCAN+rVV10", "starting_structure": "a calculated one from the Materials Project"}, "ground_state": {"method": "r²SCAN+rVV10", "program": "our DFT code", "energy_above_hull_meV_per_atom": 0, "magnetic_order": "none"}, "run_times": {"this_property": ["Our DFT code, r²SCAN+rVV10 single point with Bader charges (10 atoms, 5×5×5 k-mesh): 15 s on 4 vCPUs (AMD EPYC)."]}}